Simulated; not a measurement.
{"material": "amorphous Ga₀.₈Zr₀.₂O₁.₆ on 4H-SiC", "family": "amorphous insulators on GaN and silicon carbide", "design": {"channel": "4H-SiC", "host": "Ga", "guest": "Zr", "share": 0.2, "nitrogen": 0}, "what": "one periodic stack of amorphous Ga₀.₈Zr₀.₂O₁.₆ and 4H-SiC(0001), with two interfaces", "formula": "Ga32Zr8C120H24O76Si120", "method": "Quenched from the melt with the learned potential PET-MAD, and partly relaxed in r²SCAN with the channel's inner planes held. The barriers use this stack's line-up, HSE06 edges for the channel, and dielectric-dependent PBE0 edges for the vibrating glass. The channel is two mirrored halves, whose backs are capped with hydrogen and face each other across a gap.", "check_against_measurements": {"summary": "Barriers for holes were compared with 18 photoemission values from three groups, mostly of simple oxides on GaN. A change of insulator within one group's values was 0.63 eV off, against 1.03 eV for predicting no change, but among the metal oxides alone it was hardly better than predicting no change. Barriers for electrons failed the same check (1.6 eV off, no better than no change), and oxynitrides, the interface's own dipole and the other properties are unchecked.", "properties": {"barrier for holes": {"bar": "missed, with an error in a change of 0.63 eV, where 0.5 was allowed and predicting no change gives 1.03", "least_change_taken_as_resolved": "0.65 eV"}}, "failed": {"barrier for electrons": "an error in a change of 1.63 eV, against a bar of 0.50 and 1.60 for predicting no change"}}, "known_limit": "Against 12 measured cases on GaN and SiC, ten of this method's conduction edges were within about 0.8 eV, as often high as low. MgO's was about 3 eV too low, and that of an oxide of Al and Ti 1.5 eV too high. So a change in the barrier for electrons between insulators was no better than predicting none.", "caveats": ["By our own rule, a cell is partly crystallised if its cations' strongest Bragg peak is over half a perfect crystal's. Glassy ones have 0.15 to 0.4 of it, and some lie between.", "The hybrid's gaps of these glasses can miss those of real films by about 2 eV either way. Silica's is 9.9 eV against a measured 8.9 (Afanas'ev and Stesmans, 2000), and MgO's barriers on GaN are 2.3 eV for holes and 0.1 for electrons, against a measured 1.2 and 2.8 (Supardan and colleagues, 2019)."], "quench_ps": 13.8, "partly_crystallised": false, "strongest_bragg_peak_of_the_cations": 0.206, "barriers_ev": {"electrons": -0.482, "holes": 2.472}, "r2scan_gap_at_one_k_point_ev": 2.202, "largest_force_left_ev_angstrom": 0.028, "structure_from_learned_potential": {"lattice_angstrom": [[9.228, 5.328, 0.0], [-9.228, 5.328, 0.0], [0.0, 0.0, 43.905]], "sites_fractional": [["Si", 0.996, 0.4958, 0.6204], ["Si", 0.1675, 0.8351, 0.6232], ["Si", 0.0005, 0.9956, 0.6243], ["Si", 0.1649, 0.3329, 0.6234], ["Si", 0.3264, 0.6633, 0.6243], ["Si", 0.3333, 0.1688, 0.6251], ["Si", 0.4985, 0.5032, 0.6248], ["Si", 0.6687, 0.8324, 0.6252], ["Si", 0.498, 0.9951, 0.6255], ["Si", 0.6672, 0.3345, 0.6262], ["Si", 0.8363, 0.6634, 0.6238], ["Si", 0.8326, 0.1643, 0.6254], ["C", 0.1645, 0.6661, 0.609], ["C", 0.3358, 0.0026, 0.6101], ["C", 0.1657, 0.1657, 0.6104], ["C", 0.331, 0.4998, 0.6097], ["C", 0.4986, 0.8288, 0.611], ["C", 0.5003, 0.3353, 0.6113], ["C", 0.6688, 0.6667, 0.6108], ["C", 0.8335, 0.9984, 0.6105], ["C", 0.665, 0.1652, 0.6117], ["C", 0.83, 0.4971, 0.6088], ["C", 0.9992, 0.8307, 0.609], ["C", 0.9979, 0.3287, 0.609], ["Si", 0.1667, 0.667, 0.5664], ["Si", 0.3344, 0.0011, 0.5671], ["Si", 0.1664, 0.1664, 0.5671], ["Si", 0.333, 0.5002, 0.5668], ["Si", 0.4998, 0.8324, 0.5674], ["Si", 0.5001, 0.3335, 0.5676], ["Si", 0.6671, 0.6669, 0.5672], ["Si", 0.8332, 0.9997, 0.5673], ["Si", 0.6661, 0.1665, 0.5678], ["Si", 0.8321, 0.4994, 0.5663], ["Si", 0.9996, 0.8327, 0.5666], ["Si", 0.9993, 0.3317, 0.5664], ["C", 0.1667, 0.5, 0.5526], ["C", 0.3333, 0.8333, 0.5526], ["C", 0.1667, 1.0, 0.5526], ["C", 0.3333, 0.3333, 0.5526], ["C", 0.5, 0.6667, 0.5526], ["C", 0.5, 0.1667, 0.5526], ["C", 0.6667, 0.5, 0.5526], ["C", 0.8333, 0.8333, 0.5526], ["C", 0.6667, 1.0, 0.5526], ["C", 0.8333, 0.3333, 0.5526], ["C", 0.0, 0.6667, 0.5526], ["C", 0.0, 0.1667, 0.5526], ["Si", 0.1667, 0.5, 0.5095], ["Si", 0.3333, 0.8333, 0.5095], ["Si", 0.1667, 1.0, 0.5095], ["Si", 0.3333, 0.3333, 0.5095], ["Si", 0.5, 0.6667, 0.5095], ["Si", 0.5, 0.1667, 0.5095], ["Si", 0.6667, 0.5, 0.5095], ["Si", 0.8333, 0.8333, 0.5095], ["Si", 0.6667, 1.0, 0.5095], ["Si", 0.8333, 0.3333, 0.5095], ["Si", 0.0, 0.6667, 0.5095], ["Si", 0.0, 0.1667, 0.5095], ["C", 0.1667, 0.6667, 0.4951], ["C", 0.3333, 0.0, 0.4951], ["C", 0.1667, 0.1667, 0.4951], ["C", 0.3333, 0.5, 0.4951], ["C", 0.5, 0.8333, 0.4951], ["C", 0.5, 0.3333, 0.4951], ["C", 0.6667, 0.6667, 0.4951], ["C", 0.8333, 0.0, 0.4951], ["C", 0.6667, 0.1667, 0.4951], ["C", 0.8333, 0.5, 0.4951], ["C", 0.0, 0.8333, 0.4951], ["C", 0.0, 0.3333, 0.4951], ["Si", 0.1667, 0.6667, 0.4521], ["Si", 0.3333, 0.0, 0.4521], ["Si", 0.1667, 0.1667, 0.4521], ["Si", 0.3333, 0.5, 0.4521], ["Si", 0.5, 0.8333, 0.4521], ["Si", 0.5, 0.3333, 0.4521], ["Si", 0.6667, 0.6667, 0.4521], ["Si", 0.8333, 0.0, 0.4521], ["Si", 0.6667, 0.1667, 0.4521], ["Si", 0.8333, 0.5, 0.4521], ["Si", 0.0, 0.8333, 0.4521], ["Si", 0.0, 0.3333, 0.4521], ["C", 1.0, 0.5, 0.4379], ["C", 0.1667, 0.8333, 0.4379], ["C", 0.0, 0.0, 0.4379], ["C", 0.1667, 0.3333, 0.4379], ["C", 0.3333, 0.6667, 0.4379], ["C", 0.3333, 0.1667, 0.4379], ["C", 0.5, 0.5, 0.4379], ["C", 0.6667, 0.8333, 0.4379], ["C", 0.5, 1.0, 0.4379], ["C", 0.6667, 0.3333, 0.4379], ["C", 0.8333, 0.6667, 0.4379], ["C", 0.8333, 0.1667, 0.4379], ["Si", 1.0, 0.5, 0.3948], ["Si", 0.1667, 0.8333, 0.3948], ["Si", 0.0, 0.0, 0.3948], ["Si", 0.1667, 0.3333, 0.3948], ["Si", 0.3333, 0.6667, 0.3948], ["Si", 0.3333, 0.1667, 0.3948], ["Si", 0.5, 0.5, 0.3948], ["Si", 0.6667, 0.8333, 0.3948], ["Si", 0.5, 1.0, 0.3948], ["Si", 0.6667, 0.3333, 0.3948], ["Si", 0.8333, 0.6667, 0.3948], ["Si", 0.8333, 0.1667, 0.3948], ["C", 0.1667, 0.6667, 0.3804], ["C", 0.3333, 0.0, 0.3804], ["C", 0.1667, 0.1667, 0.3804], ["C", 0.3333, 0.5, 0.3804], ["C", 0.5, 0.8333, 0.3804], ["C", 0.5, 0.3333, 0.3804], ["C", 0.6667, 0.6667, 0.3804], ["C", 0.8333, 0.0, 0.3804], ["C", 0.6667, 0.1667, 0.3804], ["C", 0.8333, 0.5, 0.3804], ["C", 0.0, 0.8333, 0.3804], ["C", 0.0, 0.3333, 0.3804], ["H", 0.1667, 0.6667, 0.356], ["H", 0.3333, 0.0, 0.356], ["H", 0.1667, 0.1667, 0.356], ["H", 0.3333, 0.5, 0.356], ["H", 0.5, 0.8333, 0.356], ["H", 0.5, 0.3333, 0.356], ["H", 0.6667, 0.6667, 0.356], ["H", 0.8333, 0.0, 0.356], ["H", 0.6667, 0.1667, 0.356], ["H", 0.8333, 0.5, 0.356], ["H", 0.0, 0.8333, 0.356], ["H", 0.0, 0.3333, 0.356], ["Si", 0.9996, 0.5055, 0.0011], ["Si", 0.1664, 0.8379, 0.0006], ["Si", 0.0036, 0.0063, 0.9984], ["Si", 0.1743, 0.3403, 0.9983], ["Si", 0.3328, 0.6705, 0.9996], ["Si", 0.3318, 0.1682, 0.9977], ["Si", 0.5004, 0.5034, 0.999], ["Si", 0.6684, 0.8404, 0.0012], ["Si", 0.502, 0.0038, 0.0014], ["Si", 0.6677, 0.3372, 0.9997], ["Si", 0.8335, 0.6701, 0.0014], ["Si", 0.8391, 0.1716, 0.0], ["C", 0.1671, 0.6711, 0.0148], ["C", 0.3343, 0.0036, 0.0139], ["C", 0.1691, 0.172, 0.0136], ["C", 0.3364, 0.5053, 0.014], ["C", 0.4991, 0.8362, 0.0146], ["C", 0.4993, 0.3353, 0.0128], ["C", 0.6669, 0.6695, 0.0144], ["C", 0.8372, 0.005, 0.0143], ["C", 0.6698, 0.1708, 0.0145], ["C", 0.8328, 0.5033, 0.0148], ["C", 0.9998, 0.8371, 0.0145], ["C", 0.0056, 0.3395, 0.0134], ["Si", 0.1669, 0.6675, 0.0575], ["Si", 0.3334, 0.0009, 0.0571], ["Si", 0.1672, 0.1679, 0.0566], ["Si", 0.3338, 0.5005, 0.057], ["Si", 0.4995, 0.8335, 0.0575], ["Si", 0.4992, 0.3333, 0.0565], ["Si", 0.6664, 0.6668, 0.0574], ["Si", 0.8346, 0.0011, 0.0571], ["Si", 0.6673, 0.1674, 0.0573], ["Si", 0.8331, 0.5004, 0.0576], ["Si", 0.9999, 0.8342, 0.0573], ["Si", 0.0015, 0.3343, 0.0569], ["C", 0.1667, 0.5, 0.0716], ["C", 0.3333, 0.8333, 0.0716], ["C", 0.1667, 1.0, 0.0716], ["C", 0.3333, 0.3333, 0.0716], ["C", 0.5, 0.6667, 0.0716], ["C", 0.5, 0.1667, 0.0716], ["C", 0.6667, 0.5, 0.0716], ["C", 0.8333, 0.8333, 0.0716], ["C", 0.6667, 1.0, 0.0716], ["C", 0.8333, 0.3333, 0.0716], ["C", 0.0, 0.6667, 0.0716], ["C", 0.0, 0.1667, 0.0716], ["Si", 0.1667, 0.5, 0.1147], ["Si", 0.3333, 0.8333, 0.1147], ["Si", 0.1667, 1.0, 0.1147], ["Si", 0.3333, 0.3333, 0.1147], ["Si", 0.5, 0.6667, 0.1147], ["Si", 0.5, 0.1667, 0.1147], ["Si", 0.6667, 0.5, 0.1147], ["Si", 0.8333, 0.8333, 0.1147], ["Si", 0.6667, 1.0, 0.1147], ["Si", 0.8333, 0.3333, 0.1147], ["Si", 0.0, 0.6667, 0.1147], ["Si", 0.0, 0.1667, 0.1147], ["C", 0.1667, 0.6667, 0.1291], ["C", 0.3333, 0.0, 0.1291], ["C", 0.1667, 0.1667, 0.1291], ["C", 0.3333, 0.5, 0.1291], ["C", 0.5, 0.8333, 0.1291], ["C", 0.5, 0.3333, 0.1291], ["C", 0.6667, 0.6667, 0.1291], ["C", 0.8333, 0.0, 0.1291], ["C", 0.6667, 0.1667, 0.1291], ["C", 0.8333, 0.5, 0.1291], ["C", 0.0, 0.8333, 0.1291], ["C", 0.0, 0.3333, 0.1291], ["Si", 0.1667, 0.6667, 0.1721], ["Si", 0.3333, 0.0, 0.1721], ["Si", 0.1667, 0.1667, 0.1721], ["Si", 0.3333, 0.5, 0.1721], ["Si", 0.5, 0.8333, 0.1721], ["Si", 0.5, 0.3333, 0.1721], ["Si", 0.6667, 0.6667, 0.1721], ["Si", 0.8333, 0.0, 0.1721], ["Si", 0.6667, 0.1667, 0.1721], ["Si", 0.8333, 0.5, 0.1721], ["Si", 0.0, 0.8333, 0.1721], ["Si", 0.0, 0.3333, 0.1721], ["C", 1.0, 0.5, 0.1863], ["C", 0.1667, 0.8333, 0.1863], ["C", 0.0, 0.0, 0.1863], ["C", 0.1667, 0.3333, 0.1863], ["C", 0.3333, 0.6667, 0.1863], ["C", 0.3333, 0.1667, 0.1863], ["C", 0.5, 0.5, 0.1863], ["C", 0.6667, 0.8333, 0.1863], ["C", 0.5, 1.0, 0.1863], ["C", 0.6667, 0.3333, 0.1863], ["C", 0.8333, 0.6667, 0.1863], ["C", 0.8333, 0.1667, 0.1863], ["Si", 1.0, 0.5, 0.2294], ["Si", 0.1667, 0.8333, 0.2294], ["Si", 0.0, 0.0, 0.2294], ["Si", 0.1667, 0.3333, 0.2294], ["Si", 0.3333, 0.6667, 0.2294], ["Si", 0.3333, 0.1667, 0.2294], ["Si", 0.5, 0.5, 0.2294], ["Si", 0.6667, 0.8333, 0.2294], ["Si", 0.5, 1.0, 0.2294], ["Si", 0.6667, 0.3333, 0.2294], ["Si", 0.8333, 0.6667, 0.2294], ["Si", 0.8333, 0.1667, 0.2294], ["C", 0.1667, 0.6667, 0.2438], ["C", 0.3333, 0.0, 0.2438], ["C", 0.1667, 0.1667, 0.2438], ["C", 0.3333, 0.5, 0.2438], ["C", 0.5, 0.8333, 0.2438], ["C", 0.5, 0.3333, 0.2438], ["C", 0.6667, 0.6667, 0.2438], ["C", 0.8333, 0.0, 0.2438], ["C", 0.6667, 0.1667, 0.2438], ["C", 0.8333, 0.5, 0.2438], ["C", 0.0, 0.8333, 0.2438], ["C", 0.0, 0.3333, 0.2438], ["H", 0.1667, 0.6667, 0.2681], ["H", 0.3333, 0.0, 0.2681], ["H", 0.1667, 0.1667, 0.2681], ["H", 0.3333, 0.5, 0.2681], ["H", 0.5, 0.8333, 0.2681], ["H", 0.5, 0.3333, 0.2681], ["H", 0.6667, 0.6667, 0.2681], ["H", 0.8333, 0.0, 0.2681], ["H", 0.6667, 0.1667, 0.2681], ["H", 0.8333, 0.5, 0.2681], ["H", 0.0, 0.8333, 0.2681], ["H", 0.0, 0.3333, 0.2681], ["O", 0.254, 0.9444, 0.7849], ["Ga", 0.0215, 0.117, 0.7381], ["Ga", 0.6652, 0.6855, 0.9476], ["Zr", 0.0173, 0.2889, 0.7982], ["Ga", 0.1284, 0.4981, 0.6832], ["O", 0.4959, 0.9757, 0.6626], ["O", 0.4214, 0.567, 0.7746], ["O", 0.0143, 0.0107, 0.9618], ["O", 0.2334, 0.6998, 0.7585], ["O", 0.2156, 0.1943, 0.9035], ["O", 0.1647, 0.3489, 0.6612], ["Ga", 0.8344, 0.4864, 0.6852], ["O", 0.8879, 0.0026, 0.8743], ["O", 0.7748, 0.638, 0.8666], ["Zr", 0.1999, 0.1121, 0.7908], ["Ga", 0.5031, 0.2973, 0.7347], ["Ga", 0.5049, 0.7142, 0.8902], ["O", 0.1648, 0.1481, 0.7111], ["O", 0.5921, 0.087, 0.7739], ["Zr", 0.1786, 0.6951, 0.8105], ["O", 0.8689, 0.357, 0.7868], ["O", 0.6655, 0.8389, 0.9646], ["O", 0.4853, 0.5147, 0.6613], ["O", 0.5499, 0.798, 0.8517], ["O", 0.8582, 0.9659, 0.7135], ["Ga", 0.4212, 0.8222, 0.6899], ["O", 0.7321, 0.6816, 0.7127], ["O", 0.1913, 0.3636, 0.9609], ["O", 0.2936, 0.9763, 0.9092], ["O", 0.9396, 0.6566, 0.7595], ["O", 0.2819, 0.8436, 0.7126], ["Zr", 0.5587, 0.7094, 0.803], ["O", 0.4518, 0.6926, 0.714], ["Ga", 0.4888, 0.9233, 0.8386], ["O", 0.5413, 0.3132, 0.8789], ["O", 0.5224, 0.5261, 0.8318], ["O", 0.3114, 0.8997, 0.8516], ["O", 0.6722, 0.3816, 0.8079], ["O", 0.1623, 0.4444, 0.9085], ["O", 0.4002, 0.7954, 0.9045], ["Ga", 0.4958, 0.3744, 0.8069], ["O", 0.5094, 0.5151, 0.9612], ["Zr", 0.2219, 0.9986, 0.6927], ["Ga", 0.6949, 0.2155, 0.8063], ["Ga", 0.9971, 0.7056, 0.9406], ["O", 0.197, 0.4387, 0.7157], ["O", 0.5765, 0.1243, 0.8435], ["O", 0.8423, 0.178, 0.9629], ["Ga", 0.7965, 0.468, 0.7696], ["O", 0.9993, 0.5369, 0.7092], ["O", 0.8266, 0.6675, 0.9625], ["Zr", 0.837, 0.783, 0.753], ["Ga", 0.0868, 0.7046, 0.7313], ["O", 0.0148, 0.9697, 0.7649], ["O", 0.603, 0.9832, 0.7173], ["Ga", 0.7103, 0.0254, 0.7537], ["O", 0.6798, 0.3514, 0.6634], ["O", 0.0736, 0.3049, 0.8511], ["O", 0.5201, 0.0182, 0.9636], ["O", 0.3015, 0.6584, 0.6624], ["Ga", 0.7396, 0.008, 0.6879], ["Zr", 0.3907, 0.9448, 0.7559], ["Ga", 0.5752, 0.4969, 0.8712], ["Ga", 0.8189, 0.6625, 0.824], ["O", 0.3933, 0.0999, 0.7258], ["O", 0.997, 0.6883, 0.8195], ["O", 0.1463, 0.5028, 0.8019], ["O", 0.1775, 0.8497, 0.6597], ["O", 0.8354, 0.1606, 0.6626], ["O", 0.6805, 0.8363, 0.6634], ["O", 0.6756, 0.3366, 0.9625], ["Ga", 0.8521, 0.9981, 0.8326], ["O", 0.6169, 0.1186, 0.9094], ["O", 0.3233, 0.1742, 0.6626], ["O", 0.9999, 0.847, 0.9141], ["O", 0.6797, 0.7504, 0.9083], ["O", 0.442, 0.4096, 0.7145], ["O", 0.4152, 0.2676, 0.7727], ["Ga", 0.0557, 0.4398, 0.8737], ["O", 0.094, 0.6501, 0.9139], ["O", 0.8653, 0.38, 0.8795], ["O", 0.0412, 0.1079, 0.8181], ["O", 0.8977, 0.1699, 0.7549], ["Ga", 0.4423, 0.9593, 0.9262], ["O", 0.4387, 0.5141, 0.8957], ["Ga", 0.2715, 0.3244, 0.6924], ["O", 0.1743, 0.6227, 0.8565], ["Ga", 0.8576, 0.8227, 0.8879], ["O", 0.3442, 0.2178, 0.8285], ["O", 0.4298, 0.8224, 0.8018], ["O", 0.714, 0.6193, 0.7851], ["Ga", 0.5466, 0.5986, 0.6988], ["O", 0.6879, 0.8517, 0.7685], ["Ga", 0.1624, 0.0225, 0.9367], ["Ga", 0.2236, 0.7697, 0.8851], ["O", 0.9831, 0.4806, 0.6572], ["O", 0.8463, 0.6579, 0.6619], ["Ga", 0.6801, 0.253, 0.8772], ["O", 0.1578, 0.8438, 0.9631], ["O", 0.1355, 0.0084, 0.8601], ["O", 0.0062, 0.9797, 0.6612], ["O", 0.7016, 0.3971, 0.7325], ["Ga", 0.8779, 0.8257, 0.686], ["Ga", 0.3106, 0.577, 0.7449], ["Ga", 0.2818, 0.373, 0.923], ["O", 0.1578, 0.2593, 0.7703], ["Ga", 0.0862, 0.1521, 0.8678], ["O", 0.3213, 0.6714, 0.9625], ["Ga", 0.698, 0.1936, 0.9467], ["Ga", 0.1568, 0.5471, 0.9412], ["O", 0.9976, 0.5229, 0.9637], ["Zr", 0.3382, 0.104, 0.8667], ["O", 0.8004, 0.1218, 0.8169], ["O", 0.3214, 0.1581, 0.9606], ["O", 0.778, 0.8135, 0.8224], ["O", 0.0275, 0.8369, 0.7136]]}, "structure_after_r2scan": {"lattice_angstrom": [[9.228, 5.328, 0.0], [-9.228, 5.328, 0.0], [0.0, 0.0, 43.905]], "sites_fractional": [["Si", 0.998, 0.4956, 0.6195], ["Si", 0.1671, 0.8333, 0.6229], ["Si", 0.0002, 0.994, 0.6244], ["Si", 0.1652, 0.3313, 0.6232], ["Si", 0.3268, 0.6618, 0.6241], ["Si", 0.3327, 0.1668, 0.6253], ["Si", 0.4988, 0.5016, 0.6249], ["Si", 0.6689, 0.8311, 0.6249], ["Si", 0.4984, 0.9933, 0.6257], ["Si", 0.6675, 0.3333, 0.626], ["Si", 0.8364, 0.6631, 0.6231], ["Si", 0.8327, 0.1636, 0.6254], ["C", 0.1656, 0.6657, 0.6087], ["C", 0.3361, 0.0013, 0.6104], ["C", 0.1655, 0.1642, 0.6105], ["C", 0.3315, 0.4984, 0.6097], ["C", 0.4989, 0.8276, 0.611], ["C", 0.5, 0.3336, 0.6116], ["C", 0.6684, 0.6654, 0.6107], ["C", 0.8338, 0.9978, 0.6106], ["C", 0.6649, 0.1639, 0.6117], ["C", 0.8309, 0.4964, 0.6086], ["C", 0.9996, 0.8301, 0.6088], ["C", 0.9984, 0.3278, 0.6089], ["Si", 0.167, 0.667, 0.5662], ["Si", 0.3345, 0.001, 0.5672], ["Si", 0.1663, 0.1661, 0.5671], ["Si", 0.3331, 0.4999, 0.5668], ["Si", 0.4998, 0.8321, 0.5673], ["Si", 0.5, 0.3331, 0.5677], ["Si", 0.667, 0.6666, 0.5672], ["Si", 0.8334, 0.9996, 0.5673], ["Si", 0.6659, 0.1661, 0.5678], ["Si", 0.8321, 0.4993, 0.5662], ["Si", 0.9997, 0.8327, 0.5664], ["Si", 0.9994, 0.3312, 0.5663], ["C", 0.1667, 0.5, 0.5526], ["C", 0.3333, 0.8333, 0.5526], ["C", 0.1667, 1.0, 0.5526], ["C", 0.3333, 0.3333, 0.5526], ["C", 0.5, 0.6667, 0.5526], ["C", 0.5, 0.1667, 0.5526], ["C", 0.6667, 0.5, 0.5526], ["C", 0.8333, 0.8333, 0.5526], ["C", 0.6667, 1.0, 0.5526], ["C", 0.8333, 0.3333, 0.5526], ["C", 0.0, 0.6667, 0.5526], ["C", 0.0, 0.1667, 0.5526], ["Si", 0.1667, 0.5, 0.5095], ["Si", 0.3333, 0.8333, 0.5095], ["Si", 0.1667, 1.0, 0.5095], ["Si", 0.3333, 0.3333, 0.5095], ["Si", 0.5, 0.6667, 0.5095], ["Si", 0.5, 0.1667, 0.5095], ["Si", 0.6667, 0.5, 0.5095], ["Si", 0.8333, 0.8333, 0.5095], ["Si", 0.6667, 1.0, 0.5095], ["Si", 0.8333, 0.3333, 0.5095], ["Si", 0.0, 0.6667, 0.5095], ["Si", 0.0, 0.1667, 0.5095], ["C", 0.1667, 0.6667, 0.4951], ["C", 0.3333, 0.0, 0.4951], ["C", 0.1667, 0.1667, 0.4951], ["C", 0.3333, 0.5, 0.4951], ["C", 0.5, 0.8333, 0.4951], ["C", 0.5, 0.3333, 0.4951], ["C", 0.6667, 0.6667, 0.4951], ["C", 0.8333, 0.0, 0.4951], ["C", 0.6667, 0.1667, 0.4951], ["C", 0.8333, 0.5, 0.4951], ["C", 0.0, 0.8333, 0.4951], ["C", 0.0, 0.3333, 0.4951], ["Si", 0.1667, 0.6667, 0.4521], ["Si", 0.3333, 0.0, 0.4521], ["Si", 0.1667, 0.1667, 0.4521], ["Si", 0.3333, 0.5, 0.4521], ["Si", 0.5, 0.8333, 0.4521], ["Si", 0.5, 0.3333, 0.4521], ["Si", 0.6667, 0.6667, 0.4521], ["Si", 0.8333, 0.0, 0.4521], ["Si", 0.6667, 0.1667, 0.4521], ["Si", 0.8333, 0.5, 0.4521], ["Si", 0.0, 0.8333, 0.4521], ["Si", 0.0, 0.3333, 0.4521], ["C", 1.0, 0.5, 0.4379], ["C", 0.1667, 0.8333, 0.4379], ["C", 0.0, 0.0, 0.4379], ["C", 0.1667, 0.3333, 0.4379], ["C", 0.3333, 0.6667, 0.4379], ["C", 0.3333, 0.1667, 0.4379], ["C", 0.5, 0.5, 0.4379], ["C", 0.6667, 0.8333, 0.4379], ["C", 0.5, 1.0, 0.4379], ["C", 0.6667, 0.3333, 0.4379], ["C", 0.8333, 0.6667, 0.4379], ["C", 0.8333, 0.1667, 0.4379], ["Si", 1.0, 0.5, 0.3948], ["Si", 0.1667, 0.8333, 0.3948], ["Si", 0.0, 0.0, 0.3948], ["Si", 0.1667, 0.3333, 0.3948], ["Si", 0.3333, 0.6667, 0.3948], ["Si", 0.3333, 0.1667, 0.3948], ["Si", 0.5, 0.5, 0.3948], ["Si", 0.6667, 0.8333, 0.3948], ["Si", 0.5, 1.0, 0.3948], ["Si", 0.6667, 0.3333, 0.3948], ["Si", 0.8333, 0.6667, 0.3948], ["Si", 0.8333, 0.1667, 0.3948], ["C", 0.1667, 0.6667, 0.3804], ["C", 0.3333, 0.0, 0.3804], ["C", 0.1667, 0.1667, 0.3804], ["C", 0.3333, 0.5, 0.3804], ["C", 0.5, 0.8333, 0.3804], ["C", 0.5, 0.3333, 0.3804], ["C", 0.6667, 0.6667, 0.3804], ["C", 0.8333, 0.0, 0.3804], ["C", 0.6667, 0.1667, 0.3804], ["C", 0.8333, 0.5, 0.3804], ["C", 0.0, 0.8333, 0.3804], ["C", 0.0, 0.3333, 0.3804], ["H", 0.1667, 0.6667, 0.356], ["H", 0.3333, 0.0, 0.356], ["H", 0.1667, 0.1667, 0.356], ["H", 0.3333, 0.5, 0.356], ["H", 0.5, 0.8333, 0.356], ["H", 0.5, 0.3333, 0.356], ["H", 0.6667, 0.6667, 0.356], ["H", 0.8333, 0.0, 0.356], ["H", 0.6667, 0.1667, 0.356], ["H", 0.8333, 0.5, 0.356], ["H", 0.0, 0.8333, 0.356], ["H", 0.0, 0.3333, 0.356], ["Si", 0.9982, 0.5033, 0.0015], ["Si", 0.1654, 0.8356, 0.0009], ["Si", 0.0021, 0.0038, 0.9985], ["Si", 0.172, 0.338, 0.9988], ["Si", 0.3316, 0.6686, 0.9996], ["Si", 0.3308, 0.1669, 0.9976], ["Si", 0.499, 0.5014, 0.9994], ["Si", 0.6672, 0.8384, 0.001], ["Si", 0.5005, 0.0014, 0.0016], ["Si", 0.6661, 0.3351, 0.9996], ["Si", 0.8327, 0.668, 0.0018], ["Si", 0.8374, 0.1695, 0.0], ["C", 0.1661, 0.6692, 0.0148], ["C", 0.3333, 0.0021, 0.0137], ["C", 0.1679, 0.1701, 0.0135], ["C", 0.335, 0.5034, 0.014], ["C", 0.4983, 0.8344, 0.0145], ["C", 0.4983, 0.3337, 0.0129], ["C", 0.6662, 0.6683, 0.0144], ["C", 0.836, 0.0031, 0.0141], ["C", 0.6682, 0.1689, 0.0145], ["C", 0.8314, 0.501, 0.0148], ["C", 0.9991, 0.8353, 0.0145], ["C", 0.0037, 0.3374, 0.0135], ["Si", 0.1668, 0.6672, 0.0575], ["Si", 0.3331, 0.0006, 0.0571], ["Si", 0.167, 0.1676, 0.0566], ["Si", 0.3336, 0.5003, 0.057], ["Si", 0.4993, 0.8331, 0.0574], ["Si", 0.499, 0.3329, 0.0566], ["Si", 0.6664, 0.6666, 0.0574], ["Si", 0.8343, 0.0007, 0.0571], ["Si", 0.667, 0.167, 0.0573], ["Si", 0.8328, 0.4999, 0.0577], ["Si", 0.9996, 0.8338, 0.0574], ["Si", 0.0011, 0.3338, 0.057], ["C", 0.1667, 0.5, 0.0716], ["C", 0.3333, 0.8333, 0.0716], ["C", 0.1667, 1.0, 0.0716], ["C", 0.3333, 0.3333, 0.0716], ["C", 0.5, 0.6667, 0.0716], ["C", 0.5, 0.1667, 0.0716], ["C", 0.6667, 0.5, 0.0716], ["C", 0.8333, 0.8333, 0.0716], ["C", 0.6667, 1.0, 0.0716], ["C", 0.8333, 0.3333, 0.0716], ["C", 0.0, 0.6667, 0.0716], ["C", 0.0, 0.1667, 0.0716], ["Si", 0.1667, 0.5, 0.1147], ["Si", 0.3333, 0.8333, 0.1147], ["Si", 0.1667, 1.0, 0.1147], ["Si", 0.3333, 0.3333, 0.1147], ["Si", 0.5, 0.6667, 0.1147], ["Si", 0.5, 0.1667, 0.1147], ["Si", 0.6667, 0.5, 0.1147], ["Si", 0.8333, 0.8333, 0.1147], ["Si", 0.6667, 1.0, 0.1147], ["Si", 0.8333, 0.3333, 0.1147], ["Si", 0.0, 0.6667, 0.1147], ["Si", 0.0, 0.1667, 0.1147], ["C", 0.1667, 0.6667, 0.1291], ["C", 0.3333, 0.0, 0.1291], ["C", 0.1667, 0.1667, 0.1291], ["C", 0.3333, 0.5, 0.1291], ["C", 0.5, 0.8333, 0.1291], ["C", 0.5, 0.3333, 0.1291], ["C", 0.6667, 0.6667, 0.1291], ["C", 0.8333, 0.0, 0.1291], ["C", 0.6667, 0.1667, 0.1291], ["C", 0.8333, 0.5, 0.1291], ["C", 0.0, 0.8333, 0.1291], ["C", 0.0, 0.3333, 0.1291], ["Si", 0.1667, 0.6667, 0.1721], ["Si", 0.3333, 0.0, 0.1721], ["Si", 0.1667, 0.1667, 0.1721], ["Si", 0.3333, 0.5, 0.1721], ["Si", 0.5, 0.8333, 0.1721], ["Si", 0.5, 0.3333, 0.1721], ["Si", 0.6667, 0.6667, 0.1721], ["Si", 0.8333, 0.0, 0.1721], ["Si", 0.6667, 0.1667, 0.1721], ["Si", 0.8333, 0.5, 0.1721], ["Si", 0.0, 0.8333, 0.1721], ["Si", 0.0, 0.3333, 0.1721], ["C", 1.0, 0.5, 0.1863], ["C", 0.1667, 0.8333, 0.1863], ["C", 0.0, 0.0, 0.1863], ["C", 0.1667, 0.3333, 0.1863], ["C", 0.3333, 0.6667, 0.1863], ["C", 0.3333, 0.1667, 0.1863], ["C", 0.5, 0.5, 0.1863], ["C", 0.6667, 0.8333, 0.1863], ["C", 0.5, 1.0, 0.1863], ["C", 0.6667, 0.3333, 0.1863], ["C", 0.8333, 0.6667, 0.1863], ["C", 0.8333, 0.1667, 0.1863], ["Si", 1.0, 0.5, 0.2294], ["Si", 0.1667, 0.8333, 0.2294], ["Si", 0.0, 0.0, 0.2294], ["Si", 0.1667, 0.3333, 0.2294], ["Si", 0.3333, 0.6667, 0.2294], ["Si", 0.3333, 0.1667, 0.2294], ["Si", 0.5, 0.5, 0.2294], ["Si", 0.6667, 0.8333, 0.2294], ["Si", 0.5, 1.0, 0.2294], ["Si", 0.6667, 0.3333, 0.2294], ["Si", 0.8333, 0.6667, 0.2294], ["Si", 0.8333, 0.1667, 0.2294], ["C", 0.1667, 0.6667, 0.2438], ["C", 0.3333, 0.0, 0.2438], ["C", 0.1667, 0.1667, 0.2438], ["C", 0.3333, 0.5, 0.2438], ["C", 0.5, 0.8333, 0.2438], ["C", 0.5, 0.3333, 0.2438], ["C", 0.6667, 0.6667, 0.2438], ["C", 0.8333, 0.0, 0.2438], ["C", 0.6667, 0.1667, 0.2438], ["C", 0.8333, 0.5, 0.2438], ["C", 0.0, 0.8333, 0.2438], ["C", 0.0, 0.3333, 0.2438], ["H", 0.1667, 0.6667, 0.2681], ["H", 0.3333, 0.0, 0.2681], ["H", 0.1667, 0.1667, 0.2681], ["H", 0.3333, 0.5, 0.2681], ["H", 0.5, 0.8333, 0.2681], ["H", 0.5, 0.3333, 0.2681], ["H", 0.6667, 0.6667, 0.2681], ["H", 0.8333, 0.0, 0.2681], ["H", 0.6667, 0.1667, 0.2681], ["H", 0.8333, 0.5, 0.2681], ["H", 0.0, 0.8333, 0.2681], ["H", 0.0, 0.3333, 0.2681], ["O", 0.2476, 0.9299, 0.7851], ["Ga", 0.0146, 0.1048, 0.7385], ["Ga", 0.6645, 0.6792, 0.9485], ["Zr", 0.0087, 0.272, 0.799], ["Ga", 0.13, 0.4917, 0.6828], ["O", 0.4982, 0.9713, 0.6629], ["O", 0.4171, 0.5523, 0.7744], ["O", 0.0128, 0.0062, 0.9618], ["O", 0.2315, 0.6896, 0.7583], ["O", 0.2092, 0.1795, 0.9035], ["O", 0.1635, 0.344, 0.6611], ["Ga", 0.8456, 0.4921, 0.6814], ["O", 0.8837, 0.9851, 0.8744], ["O", 0.7684, 0.6229, 0.8674], ["Zr", 0.1909, 0.0946, 0.7915], ["Ga", 0.4928, 0.2853, 0.7364], ["Ga", 0.5023, 0.6983, 0.8908], ["O", 0.1585, 0.1383, 0.7115], ["O", 0.5839, 0.0632, 0.7747], ["Zr", 0.1732, 0.6777, 0.8107], ["O", 0.8606, 0.3414, 0.7884], ["O", 0.6632, 0.8338, 0.9643], ["O", 0.4864, 0.5123, 0.6615], ["O", 0.5482, 0.7813, 0.8523], ["O", 0.8531, 0.9617, 0.713], ["Ga", 0.42, 0.8155, 0.69], ["O", 0.7285, 0.674, 0.713], ["O", 0.1865, 0.3614, 0.961], ["O", 0.2945, 0.9659, 0.9098], ["O", 0.9393, 0.6431, 0.7596], ["O", 0.2766, 0.8331, 0.7123], ["Zr", 0.5502, 0.6903, 0.8036], ["O", 0.4467, 0.6818, 0.7142], ["Ga", 0.4824, 0.9033, 0.8397], ["O", 0.5361, 0.2962, 0.8787], ["O", 0.5176, 0.5098, 0.8324], ["O", 0.3048, 0.8816, 0.8519], ["O", 0.6593, 0.3564, 0.8107], ["O", 0.1569, 0.431, 0.9085], ["O", 0.4007, 0.7848, 0.9039], ["Ga", 0.4862, 0.3522, 0.809], ["O", 0.507, 0.5116, 0.9616], ["Zr", 0.2154, 0.9891, 0.6925], ["Ga", 0.6865, 0.1956, 0.8067], ["Ga", 0.9968, 0.6938, 0.9415], ["O", 0.1921, 0.429, 0.7159], ["O", 0.5664, 0.103, 0.8445], ["O", 0.84, 0.1755, 0.9629], ["Ga", 0.789, 0.4558, 0.772], ["O", 0.9952, 0.5272, 0.7085], ["O", 0.8256, 0.6622, 0.9629], ["Zr", 0.8343, 0.7651, 0.7536], ["Ga", 0.0835, 0.6933, 0.7309], ["O", 0.0076, 0.9548, 0.7647], ["O", 0.5967, 0.9709, 0.7172], ["Ga", 0.7025, 0.0034, 0.7537], ["O", 0.6832, 0.3521, 0.6632], ["O", 0.0724, 0.2896, 0.8511], ["O", 0.518, 0.0145, 0.9636], ["O", 0.3016, 0.6546, 0.6623], ["Ga", 0.7355, 0.0058, 0.6872], ["Zr", 0.384, 0.9328, 0.7557], ["Ga", 0.5695, 0.48, 0.872], ["Ga", 0.8155, 0.6478, 0.8252], ["O", 0.3844, 0.0879, 0.7266], ["O", 0.9922, 0.6711, 0.8205], ["O", 0.1386, 0.4862, 0.8009], ["O", 0.1766, 0.8449, 0.6595], ["O", 0.835, 0.1606, 0.6627], ["O", 0.6828, 0.8345, 0.6633], ["O", 0.6718, 0.3322, 0.9624], ["Ga", 0.8421, 0.9785, 0.8332], ["O", 0.6163, 0.1079, 0.9097], ["O", 0.3196, 0.1682, 0.663], ["O", 0.9973, 0.8341, 0.915], ["O", 0.6766, 0.737, 0.9088], ["O", 0.4357, 0.3975, 0.7147], ["O", 0.4031, 0.2512, 0.7742], ["Ga", 0.0524, 0.4233, 0.8735], ["O", 0.0928, 0.6386, 0.9141], ["O", 0.8614, 0.366, 0.8772], ["O", 0.0324, 0.0877, 0.8189], ["O", 0.8875, 0.1513, 0.7563], ["Ga", 0.442, 0.9466, 0.9265], ["O", 0.4337, 0.4983, 0.8963], ["Ga", 0.2658, 0.3128, 0.6923], ["O", 0.1739, 0.6055, 0.8564], ["Ga", 0.8552, 0.8086, 0.889], ["O", 0.3317, 0.1999, 0.8299], ["O", 0.4218, 0.7992, 0.8034], ["O", 0.7164, 0.5974, 0.7859], ["Ga", 0.5421, 0.5869, 0.6995], ["O", 0.68, 0.8299, 0.7684], ["Ga", 0.1601, 0.0114, 0.9377], ["Ga", 0.2208, 0.7521, 0.8852], ["O", 0.9893, 0.4823, 0.6564], ["O", 0.8473, 0.658, 0.6613], ["Ga", 0.6761, 0.2372, 0.8769], ["O", 0.156, 0.8392, 0.9632], ["O", 0.131, 0.9893, 0.8609], ["O", 0.005, 0.975, 0.6614], ["O", 0.6873, 0.3793, 0.7368], ["Ga", 0.8714, 0.8223, 0.686], ["Ga", 0.3064, 0.5657, 0.7452], ["Ga", 0.273, 0.3563, 0.9232], ["O", 0.1477, 0.2417, 0.771], ["Ga", 0.0818, 0.1337, 0.8673], ["O", 0.3185, 0.6685, 0.9624], ["Ga", 0.693, 0.1877, 0.9472], ["Ga", 0.1546, 0.5335, 0.9421], ["O", 0.9964, 0.5188, 0.9638], ["Zr", 0.3341, 0.086, 0.8675], ["O", 0.7938, 0.1058, 0.8182], ["O", 0.3188, 0.157, 0.9604], ["O", 0.7732, 0.7965, 0.8212], ["O", 0.0211, 0.8262, 0.7134]]}, "definitions": "The barrier for holes is the channel's valence edge less the insulator's, and that for electrons is the insulator's conduction edge less the channel's. By our own rule, the glass's valence edge passes over one filled level for every 20 anions, which in oxides usually puts it 0.2 to 0.7 eV under the highest, and with nitrogen can put it further. Its conduction edge passes over up to as many empty levels that are spread over fewer than ten atoms.", "run_times": ["r²SCAN and HSE06 on the channel's crystal (8 atoms): 8 s on 16 vCPUs (Intel Xeon).", "melt, quench and vibrations of the glass with PET-MAD, 6 runs (117 atoms): 2,547 to 2,969 s each on 4 vCPUs (AMD EPYC).", "r²SCAN relaxation of the glass in the DFT code, 6 runs (117 atoms): 190 to 483 s each on 16 vCPUs (AMD EPYC, Intel Xeon).", "levels of the glass in the DFT code, once with HSE06 and twice with dielectric-dependent PBE0, 6 runs (117 atoms): 322 to 690 s each on 16 vCPUs (AMD EPYC, Intel Xeon).", "melt and quench of the insulator on the channel with PET-MAD, 10 runs (284 atoms): 538 to 1,814 s each on 16 vCPUs (AMD EPYC, Intel Xeon).", "r²SCAN relaxation of the stack in the DFT code, 10 runs (380 atoms): 202 to 632 s each on 16 vCPUs (Intel Xeon)."]}